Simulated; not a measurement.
{"formula": "BaHgO2", "space_group": "R-3m", "property": "band gap", "method": {"name": "HSE06, without phonons or spin–orbit coupling, but for the values that name the coupling", "program": "dft", "known_error": "In our tests on 150 semiconductors to which it gave 1 to 4 eV, HSE06 missed the measured gap by 0.3 eV on average, and was up to about 1 eV too narrow in ionic ones."}, "notes": ["The change that spin–orbit coupling makes to the gap is from HSE06 made self-consistent with it.", "Coordinates of k are in the reciprocal axes of the conventional cell."], "caution": "The crystal's structure or ground state is in some doubt; see the notes after the results.", "structure": {"cell": {"a": 4.125, "c": 19.403}, "sites": [["Ba", "3a", 0, 0, 0], ["Hg", "3b", 0, 0, 0.5], ["O", "6c", 0, 0, 0.3988]], "relaxed_in": "r²SCAN", "starting_structure": "a calculated one from the Materials Project"}, "values": {"band_gap_eV": 3.98, "gap_type": "indirect, but nearly direct", "valence_top_at": "zone-boundary point k = (0.5, 0, 0.5)", "conduction_bottom_at": "Γ", "least_direct_gap_eV": 4.01, "least_direct_gap_at": "zone-boundary point k = (0.5, 0, 0.5)", "band_gap_with_spin_orbit_eV": 3.94, "gap_type_with_spin_orbit": "direct, or nearly so", "least_direct_gap_with_spin_orbit_eV": 3.94}, "ground_state": {"method": "r²SCAN", "program": "dft", "energy_above_hull_meV_per_atom": 0, "band_gap_eV": 2.89, "band_gap_with_spin_orbit_eV": 2.89, "magnetic_order": "none"}, "notes_on_the_results": {"notes": ["The remaining notes are on the crystal's structure and ground state.", "Only estimates put some other structures of this formula higher, so one may still be lower. They rest partly on a stored DFT result in the DFT code's r²SCAN+rVV10, shifted by a fit to the scale of the DFT code's r²SCAN, and partly on structures that a learned potential relaxed, and DFT didn't."]}, "run_times": {"this_property": ["HSE06 single point with band energies (4 atoms, 108 k-points, bands at 3 k-points): 9 s on 16 vCPUs (AMD EPYC).", "HSE06 single point (4 atoms, 32 k-points): 5 s on 16 vCPUs (AMD EPYC).", "HSE06+SOC single point (4 atoms, 32 k-points): 10 s on 16 vCPUs (AMD EPYC).", "Together these used 6.4 vCPU-minutes."]}}